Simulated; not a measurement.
{"formula": "K3Ge(OH)S3·H2O", "space_group": "P-1", "property": "point defect", "of": {"defect": "S on Ge's site"}, "method": {"name": "HSE06 supercell at one k-point, with the atoms held where r²SCAN left them after a search in PBEsol, and corrected for its size", "program": "VASP 6.6.1, with our DFT code for the band gap and the permittivities, and pydefect 0.10.1 for the correction"}, "notes": ["Charges from +2 to −2 were calculated, in a supercell of 72 atoms whose images lie 11.6 Å apart. There, at one mean-value k-point, away from Γ, VASP relaxed 19 defect structures with PBEsol, and then, with r²SCAN, the best at each charge that the defect held. A relaxation stops, often at its first step in the second functional, once it is predicted to gain under 4 meV more in the first or 8 meV in the second, and that gain is counted. One that runs out of steps may have up to 50 meV left. The size correction (after Kumagai and Oba) uses a static permittivity of 6.3 to 11.6 by axis.", "Only the nearest neighbours are listed, so longer bonds may be left out.", "The remaining notes are on the crystal's structure and ground state.", "The gap in r²SCAN is typically 20 to 30% too narrow, by our tests."], "caution": "Some of these results are doubtful; see the notes after them.", "structure": {"cell": {"a": 6.683, "b": 7.471, "c": 10.013, "alpha": 87.54, "beta": 82.14, "gamma": 69.63}, "sites": [["K", "2i", 0.1111, 0.3785, 0.2272], ["K", "2i", 0.2524, 0.7367, 0.4432], ["K", "2i", 0.2597, 0.8573, 0.0594], ["Ge", "2i", 0.3062, 0.1111, 0.7253], ["O", "2i", 0.3997, 0.0032, 0.2915], ["O", "2i", 0.4577, 0.5071, 0.2101], ["H", "2i", 0.3556, 0.0796, 0.3751], ["H", "2i", 0.4365, 0.4328, 0.8279], ["H", "2i", 0.4462, 0.6199, 0.7652], ["S", "2i", 0.1645, 0.8863, 0.7432], ["S", "2i", 0.2293, 0.2967, 0.5506], ["S", "2i", 0.2292, 0.271, 0.9148]], "relaxed_in": "r²SCAN", "starting_structure": "a calculated one from the Materials Project"}, "values": {"host_band_gap_eV": 4.28, "stable_charges": [2, 0, -2], "transition_levels": [{"charges": "+2/0", "above_valence_band_eV": 1.66, "below_conduction_band_eV": 2.62}, {"charges": "0/-2", "above_valence_band_eV": 2.94, "below_conduction_band_eV": 1.34}]}, "ground_state": {"method": "r²SCAN", "program": "our DFT code", "energy_above_hull_meV_per_atom": 0, "magnetic_order": "none"}, "notes_on_the_results": {"notes": ["VASP then ran HSE06 on five of the defect's structures and on the perfect cell, with the atoms held. Those are the states that were stable in r²SCAN or might become so, and the hybrid hasn't tested any other charge. The valence-band top is the perfect cell's highest level, moved by r²SCAN's step from its k-point to the true top, and the gap of 4.3 eV is HSE06's by our DFT code.", "As the Fermi level rises through the gap, the defect's charge goes from +2 to 0, then −2. (+2/0) lies 1.66 eV above the valence-band top and 2.62 eV below the conduction-band bottom. It takes more than one electron at once (negative U), and there the charge +1 lies 0.44 eV higher. (0/−2) lies 2.94 eV above the valence-band top and 1.34 eV below the conduction-band bottom. It takes more than one electron at once (negative U), and there the charge −1 lies 0.20 eV higher.", "Counting from the valence-band top, the study from r²SCAN's energies, in the same gap, has (+2/0) at 1.54 eV; (0/−2) at 2.83 eV.", "At a charge of +2, it has 1 O at 1.48 Å and 3 S at 2.00 Å, where Ge had 1 O at 1.84 Å and 3 S at 2.19 Å, and one H atom has moved 1.0 Å away from the defect's site. At a charge of 0, it has 3 S at 2.06 Å, where Ge had 1 O at 1.84 Å and 3 S at 2.19 Å (of which 1 O is now 3.02 Å away), and one O atom has moved 1.2 Å away from the defect's site. At a charge of −2, it has 2 S at 2.14 to 2.16 Å, where Ge had 1 O at 1.84 Å and 3 S at 2.19 Å (of which 1 O is now 3.50 Å away and 1 S is now 2.85 Å away), and lies 0.7 Å off the site, and one O atom has moved 1.1 Å away from the defect's site.", "At a charge of 0 and −2 at least one starting structure didn't settle, or rearranged the whole cell, and is left out.", "HSE06 often makes so wide a gap too narrow, by a few tenths of an eV or, in the widest, by over 2 eV, so levels may lie further from one edge or both than is given, and one just inside the true gap may be missed."], "on_the_method": {"known_error": "This sort of defect wasn't checked systematically, but donors' levels deeper than 0.1 eV were 0.3 eV from measured ones on average, and anion vacancies' 0.5 eV."}}, "run_times": {"this_property": ["Our DFT code, r²SCAN single point (24 atoms, 24 k-points): 13 s on 4 vCPUs (Intel Xeon).", "Our DFT code, HSE06 single point (24 atoms, 12 k-points): 52 s on 16 vCPUs (AMD EPYC).", "Our DFT code, r²SCAN single point with band energies (24 atoms, 48 k-points, bands at 4 k-points): 10 s on 16 vCPUs (Intel Xeon).", "Our DFT code, r²SCAN DFPT Γ-point phonons, permittivity and Born charges with their ground state (24 atoms, 24 k-points, further k-points of its own for the field's response): 80 s on 16 vCPUs (Intel Xeon).", "pydefect, finite-size charge corrections, 22 runs: 2 to 4 s each on 4 vCPUs (AMD EPYC), summing to 58 s.", "Its runs, timed or not, include those on the perfect crystal, and the semilocal search for the defect's structures."]}}